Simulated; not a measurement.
{"formula": "BaSr3O4", "space_group": "Cmmm", "property": "point defect", "of": {"defect": "Ba on Sr's site", "site": ["Sr", "4f", 0.25, 0.25, 0.5]}, "method": {"name": "r²SCAN supercell at one k-point, searched from several starting structures in PBEsol, corrected for its size, and set against HSE06's band edges", "program": "VASP 6.6.1, with our DFT code for the band edges and the permittivity, and pydefect 0.10.1 for the correction"}, "notes": ["O₂ is taken as no richer than at 1000 K and 1 bar, and all else is at 0 K.", "An electron that might trap itself beside it wasn't sought. Only the nearest neighbours are listed, so longer bonds may be left out. HSE06 often makes so wide a gap too narrow, by a few tenths of an eV or, in the widest, by over 2 eV, so levels may lie further from one edge or both than is given, and one just inside the true gap may be missed. The edges' error also passes into the formation energies of charged states, and of those with a shallow or localised carrier.", "The remaining notes are on the crystal's structure and ground state.", "The gap in r²SCAN is typically 20 to 30% too narrow, by our tests."], "caution": "Some of these results are doubtful; see the notes after them.", "values": {"host_band_gap_eV": 4.17, "stable_charges": [0], "transition_levels": [], "formation_energy_with_fermi_level_at_valence_band_top_eV": {"0": 0.17}, "formation_energy_with_fermi_level_in_mid_gap_eV": 0.17, "growth_for_these_energies": {"favours_the_defect": "most", "chemical_potentials_from_elements_at_0_K_eV": {"Ba": -4.42, "Sr": -4.85}, "in_equilibrium_with": ["the phases into which the crystal would decompose, in its place", "solid BaO from the Materials Project", "solid SrO from the Materials Project"]}}, "structure": {"cell": {"a": 7.45, "b": 10.521, "c": 3.715}, "sites": [["Ba", "2a", 0, 0, 0], ["Sr", "2b", 0.5, 0, 0], ["Sr", "4f", 0.25, 0.25, 0.5], ["O", "4h", 0.261, 0, 0.5], ["O", "4i", 0, 0.255, 0]], "relaxed_in": "r²SCAN", "starting_structure": "a calculated one from the Alexandria database"}, "ground_state": {"method": "r²SCAN", "program": "our DFT code", "energy_above_hull_meV_per_atom": 26, "magnetic_order": "none"}, "notes_on_the_results": {"notes": ["Charges from +2 to −2 were calculated, in a supercell of 48 atoms whose images lie 9.8 Å apart. There, at one mean-value k-point, away from Γ, VASP relaxed 15 defect structures with PBEsol, and then, with r²SCAN, the best at each charge that the defect held. A relaxation stops, often at its first step in the second functional, once it is predicted to gain under 4 meV more in the first or 8 meV in the second, and that gain is counted. One that runs out of steps may have up to 50 meV left. The size correction (after Kumagai and Oba) uses a static permittivity of 23 to 25 by axis. Of two sites it is on the one that is lowest at a charge of 0, by 0.28 eV in PBEsol. Its other charges were started only there, and on another site its levels may differ.", "Aligned by the mean electrostatic potential, HSE06's valence-band top lies 0.75 eV below r²SCAN's, and its conduction-band bottom 0.30 eV above r²SCAN's, whose gap is 3.12 eV with the supercell's settings. Unless it is said below, a deep level stays put while those edges move, so its depth changes by that edge's shift.", "At a charge of 0, it has 6 O at 2.73 Å, where Sr had 6 O at 2.63 Å. At a charge of +1 the defect has the localised hole. 72% of its orbital is on one O, with 14% on another O, 5.2 Å away. The first O's 4 bonds to Sr, of 2.54 to 2.65 Å, lengthen by between 0.04 and 0.17 Å, and its 2 bonds to Ba, of 2.71 Å, lengthen by between 0.01 and 0.16 Å.", "These energies put the crystal 26 meV per atom above its competing phases of other formulas, which is within the functional's error, so it is taken as level with them, which narrows the chemical potentials' range or fixes them.", "The following capture's numbers are only for information, and aren't settled, since the energy of one of its two charges isn't. At a charge of +1 the defect can capture an electron from the conduction-band bottom, which frees 3.95 eV. The atoms then move, by 3.1 amu^½ Å in mass-weighted distance, and give 1.15 eV to phonons, so the emission peaks at 2.81 eV. Of that relaxation, 0.45 eV is the correction for the cell's size, mostly for the ions' polarisation beyond it. The motion and its forces are only those within the cell. By the forces that set off that motion, the phonons' mean energy is 36 meV, and so the Huang–Rhys factor is 32. That makes the band 0.48 eV wide at half its height in the cold, and 0.62 eV at 300 K. The two states' parabolas cross 1.7 eV up, which is the classical barrier to capture without light. Any error in HSE06's gap passes into these energies.", "A hole traps itself beside it by 0.22 eV, and in the perfect crystal by 0.40 eV, so the defect hardly binds it, and the energy and levels at a charge of +1 aren't counted.", "These numbers aren't settled, and are only for information. With the Fermi level at the valence-band top, the formation energy came out at −0.04 eV at a charge of +1. A localised carrier's energy is from an orbital of the distorted cell without it, and moves with its band edge from r²SCAN to HSE06. Counted from the valence-band top, the runs put the level (+1/0) at 0.22 eV.", "The remaining notes are on the crystal's structure and ground state.", "Learned potentials relaxed some other structures of this formula and put them higher, and DFT didn't calculate them, so one may still be lower."], "on_the_method": {"known_error": "This sort of defect wasn't checked systematically, but donors' levels deeper than 0.1 eV were 0.4 eV from measured ones on average, and anion vacancies' 0.6 eV; formation energies were 0.5 eV off for Schottky and Frenkel pairs, nearly all in halides, and a like calculation of neutral oxygen vacancies was 0.8 eV off."}}, "run_times": {"this_property": ["Our DFT code, r²SCAN single point (8 atoms, 54 k-points): 6 s on 4 vCPUs (AMD EPYC).", "Our DFT code, HSE06 single point with band energies (8 atoms, 45 k-points, bands at 3 k-points): 23 s on 16 vCPUs (AMD EPYC).", "Our DFT code, r²SCAN single point with band energies (8 atoms, 128 k-points, bands at 4 k-points): 5 s on 4 vCPUs (AMD EPYC).", "Our DFT code, r²SCAN DFPT Γ-point phonons, permittivity and Born charges with their ground state (8 atoms, 54 k-points, further k-points of its own for the field's response): 15 s on 16 vCPUs (AMD EPYC).", "pydefect, finite-size charge corrections, 15 runs: 2 to 3 s each on 4 vCPUs (AMD EPYC), summing to 35 s.", "Its runs, timed or not, include those on the perfect crystal, and any on an element, but not those behind its hull of competing phases."]}}